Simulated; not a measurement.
{"formula": "Hf2FePtSb2", "space_group": "I-42d", "property": "elastic stiffness", "method": {"name": "r²SCAN, from the stresses under strains of about 1% with the atoms relaxed, at 0 K", "program": "dft", "known_error": "In our tests of r²SCAN on semiconductors and insulators without moments, the bulk modulus was typically 6% from the measured one (167 crystals), and the shear modulus 4%, mostly too high (57)."}, "notes": ["The constants are the independent ones, in Voigt's notation, with x along a and y in the plane of a and b.", "The first three moduli are a polycrystal's, as Hill's means of Reuss's and Voigt's bounds, and they give the sound speeds and the Debye temperature. The hydrostatic bulk modulus is a single crystal's, in the limit of zero pressure. The minimum conductivity is Cahill's estimate of what vibrations alone would carry in the same solid fully disordered, at high temperature, and isn't the crystal's.", "An elastically stable crystal can still have unstable vibrations.", "The values leave out spin–orbit coupling.", "The remaining notes are on the crystal's structure and ground state.", "The gap in r²SCAN is typically 20 to 30% too narrow, by our tests."], "values": {"bulk_modulus_GPa": 153, "shear_modulus_GPa": 75.8, "young_modulus_GPa": 195, "poisson_ratio": 0.29, "elastically_stable": true, "elastic_constants_GPa": {"C11": 254, "C12": 106, "C13": 98.4, "C33": 261, "C44": 75.6, "C66": 72.7}, "density_g_per_cm3": 11.9, "hydrostatic_bulk_modulus_GPa": 153, "bulk_modulus_bounds_GPa": [153, 153], "shear_modulus_bounds_GPa": [75.8, 75.9], "universal_anisotropy_index": 0.01, "bulk_over_shear_modulus": 2.01, "young_moduli_along_x_y_z_GPa": [195, 195, 207], "linear_compressibilities_along_x_y_z_per_TPa": [2.18, 2.18, 2.19], "longitudinal_sound_speed_km_per_s": 4.63, "transverse_sound_speed_km_per_s": 2.53, "mean_sound_speed_km_per_s": 2.82, "debye_temperature_K": 310, "minimum_lattice_thermal_conductivity_W_per_m_K": 0.73}, "structure": {"cell": {"a": 6.223, "c": 12.306}, "sites": [["Hf", "8d", 0.2409, 0.25, 0.125], ["Fe", "4a", 0, 0, 0], ["Pt", "4b", 0, 0, 0.5], ["Sb", "8d", 0.7705, 0.25, 0.125]], "relaxed_in": "r²SCAN", "starting_structure": "a calculated one from the Open Quantum Materials Database"}, "ground_state": {"method": "r²SCAN", "program": "dft", "energy_above_hull_meV_per_atom": 0, "magnetic_order": "none"}, "run_times": {"this_property": ["r²SCAN relaxation in a fixed cell for the elastic constants, 2 runs (12 atoms, 75 k-points, 4 steps): 23 to 25 s each on 16 vCPUs (AMD EPYC).", "r²SCAN relaxation in a fixed cell for the elastic constants, 2 runs (12 atoms, 75 k-points, 4 steps): 49 to 55 s each on 4 vCPUs (AMD EPYC).", "Together these used 20 vCPU-minutes."]}}